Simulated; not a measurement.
{"formula": "Sr4GeBr4", "space_group": "C2/m", "property": "electric field gradients and quadrupole couplings", "method": {"name": "r²SCAN+rVV10", "program": "dft", "known_error": "In our tests on 74 crystals, 83 quadrupole couplings of various elements lay typically 10% from the measured ones, and within 25% four times in five, though small ones can be far off."}, "notes": ["The gradients are for atoms at rest. Vzz is the tensor's principal value of largest size. A coupling is the size of eQVzz/h, for the isotope's tabulated quadrupole moment Q (Stone, IAEA, INDC(NDS)-0833, 2021). A site's number counts its element's sites in the structure's order."], "caution": "Some of these results are doubtful; see the notes after them.", "structure": {"cell": {"a": 15.005, "b": 4.543, "c": 10.69, "beta": 118.62}, "sites": [["Sr", "4i", 0.1876, 0, 0.2833], ["Sr", "4i", 0.4159, 0, 0.1043], ["Ge", "2a", 0, 0, 0], ["Br", "4i", 0.2012, 0, 0.8008], ["Br", "4i", 0.3835, 0, 0.5836]], "relaxed_in": "r²SCAN+rVV10", "starting_structure": "a calculated one from the Alexandria database"}, "values": {"sites": {"Sr1": {"Vzz_1e21_V_per_m2": -7.09, "asymmetry": 0.17, "isotope": "87Sr", "quadrupole_coupling_size_MHz": 52.3, "highest_NQR_line_MHz": 8.7}, "Sr2": {"Vzz_1e21_V_per_m2": 6.13, "asymmetry": 0.94, "isotope": "87Sr", "quadrupole_coupling_size_MHz": 45.2, "highest_NQR_line_MHz": 6.98}, "Ge": {"Vzz_1e21_V_per_m2": 2.16, "asymmetry": 0.77, "isotope": "73Ge", "quadrupole_coupling_size_MHz": 10.3, "highest_NQR_line_MHz": 1.62}, "Br1": {"Vzz_1e21_V_per_m2": -5.04, "asymmetry": 0.85, "Vzz_axis": "towards a neighbouring Sr", "isotope": "79Br", "quadrupole_coupling_size_MHz": 37.6, "highest_NQR_line_MHz": 21.0}, "Br2": {"Vzz_1e21_V_per_m2": 2.81, "asymmetry": 0.2, "Vzz_axis": "towards a neighbouring Sr", "isotope": "79Br", "quadrupole_coupling_size_MHz": 21.0, "highest_NQR_line_MHz": 10.5}}}, "ground_state": {"method": "r²SCAN+rVV10", "program": "dft", "energy_above_hull_meV_per_atom": 6, "magnetic_order": "none"}, "notes_on_the_results": {"notes": ["By Löwdin's projections, Br1's p orbital along the axis of Vzz holds 1.83 electrons, and the two across it 1.79 each on average; Br2's p orbital along the axis of Vzz holds 1.79 electrons, and the two across it 1.82 each on average. These counts move charge from anions to cations, so they compare only between sites with like neighbours, and to about 0.03 electron. In our tests an imbalance of under 0.2 electron followed the gradient poorly.", "Where the asymmetry is near 1, Vzz's sign and axis say little.", "The remaining notes are on the crystal's structure and ground state.", "At its size, the gap in r²SCAN+rVV10 is typically 20 to 40% too narrow, by our tests, and can be under half the real one."]}, "run_times": {"this_property": ["r²SCAN+rVV10 single point with electric field gradients (9 atoms, 120 k-points): 25 s on 4 vCPUs (Intel Xeon).", "r²SCAN+rVV10 single point (9 atoms, 120 k-points): 24 s on 4 vCPUs (Intel Xeon).", "Together these used 3.3 vCPU-minutes."]}}